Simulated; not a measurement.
{"formula": "SmBiW2O9", "space_group": "Pnma", "property": "an insulator's quasiparticle gap, as photoemission measures it", "method": {"name": "a repeat of G₀W₀, starting from the crystal as relaxed in r²SCAN", "program": "Our DFT code for the ground state", "settings": {"start": "r²SCAN"}, "as_run": ["VASP couldn't repeat G₀W₀ from r²SCAN. VASP has no PAW file for GW of Sm."], "the_first_calculation_in_general": "One step of many-body perturbation theory corrects a starting functional's band edges for screened exchange and correlation. Excitons, phonons and spin–orbit coupling, which usually lower absorption edges, are left out. Started from r²SCAN it averaged 0.1 eV above 24 simple solids' measured gaps, and started from HSE06 0.3, scattering by 0.2. From r²SCAN, shallow filled d levels left gaps too narrow, by 1.4 eV in CuCl and 0.5 in ZnO, probably partly because our basis is incomplete. Our DFT code calculates the quasiparticle levels. Our own scripts extrapolate them in plane waves and k-points, interpolate the corrections onto the crystal's denser bands, and for heavy atoms may estimate spin–orbit coupling from its effect in r²SCAN.", "caveats": ["Our PAW files hold the 4f electrons of Sm in the core, as those of a trivalent ion, so its 4f moments and levels are left out unless a method treats that shell by name."]}, "structure": {"cell": {"a": 32.444, "b": 5.67, "c": 4.005}, "sites": [["Sm", "4c", 0.167, 0.25, 0.2313], ["Bi", "4c", 0.0273, 0.25, 0.8032], ["W", "4c", 0.2938, 0.25, 0.2962], ["W", "4c", 0.422, 0.25, 0.7955], ["O", "4c", 0.24, 0.25, 0.2226], ["O", "4c", 0.2978, 0.25, 0.7402], ["O", "4c", 0.4277, 0.25, 0.2397], ["O", "8d", 0.0284, 0.5228, 0.2332], ["O", "8d", 0.1114, 0.5041, 0.2325], ["O", "8d", 0.1789, 0.0237, 0.7271]], "relaxed_in": "r²SCAN", "starting_structure": "a measured one from the Crystallography Open Database"}, "values": {}, "notes_on_the_results": {"notes": ["VASP couldn't repeat G₀W₀ from r²SCAN. VASP has no PAW file for GW of Sm."]}}